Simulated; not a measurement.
{"formula": "Sc2W2C3", "space_group": "C2/m", "property": "Bader charges", "method": {"name": "r²SCAN, with Bader's analysis of the density", "program": "our DFT code", "known_error": "In our tests on over 100 crystals, our DFT code's and VASP's mean charges of an element differed by 0.01 e in the median, and by about 0.3 e at most, in perchlorates, where our DFT code's match a calculation with all the electrons."}, "notes": ["A Bader charge is not an oxidation state: in a salt it's usually smaller, and in an alloy it also counts how the atoms share the space.", "Our own script averages the atoms' charges, and gives any maximum of the density on a bond between two like atoms of a non-metal or metalloid to those atoms.", "Electrons between the atoms, as in an electride, count as an atom's unless the density has a maximum there.", "The values leave out spin–orbit coupling."], "structure": {"cell": {"a": 10.975, "b": 3.182, "c": 5.456, "beta": 108.1}, "sites": [["Sc", "4i", 0.3839, 0, 0.1587], ["W", "4i", 0.1482, 0, 0.3346], ["C", "2a", 0, 0, 0], ["C", "4i", 0.2471, 0, 0.7443]], "relaxed_in": "r²SCAN", "starting_structure": "a calculated one from the Open Quantum Materials Database"}, "values": {"mean_charges_e": {"Sc": 1.68, "W": 1.01, "C": -1.79}, "mean_basin_volumes_Å3": {"Sc": 9.7, "W": 16.8, "C": 12.5}}, "ground_state": {"method": "r²SCAN", "program": "our DFT code", "energy_above_hull_meV_per_atom": 0, "magnetic_order": "none"}, "run_times": {"this_property": ["Our DFT code, r²SCAN single point with Bader charges (7 atoms, 972 k-points): 28 s on 4 vCPUs (AMD EPYC)."]}}